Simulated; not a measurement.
{"formula": "Sr3Cu2Sc2O5S2", "space_group": "I4/mmm", "property": "the gap and the moments in HISS, a hybrid with two range separations", "method": {"name": "a middle-range hybrid, starting from the crystal as relaxed in r²SCAN", "program": "dft", "run_in": "HISS", "in_general": "HISS has exact exchange only at middle range (Lucero et al., 2012). Spin–orbit coupling and zero-point motion are left out. Allowing for those, in our tests it usually beat HSE06 in main-group semiconductors above 1.5 eV (tetrahedral ones mostly within 0.3), copper and silver halides, and wide-gap ionic crystals, though there it stays too narrow. Narrower gaps were too wide, and transition-metal oxides' by up to 3 eV. The DFT code gives the levels and the moments, and our own scripts find the band edges among them.", "caveats": ["The authors of HISS fitted its three parameters partly to the band gaps of a small set of solids, and this crystal may have been among them."]}, "notes": ["The DFT code calculated the crystal as relaxed in r²SCAN, with no atom moved, in HISS, which has exact exchange only at middle range, on PBE: at most 36%, where two electrons are 0.8 Å apart, and none where they meet or are far apart."], "structure": {"cell": {"a": 4.068, "c": 25.936}, "sites": [["Sr", "2a", 0, 0, 0], ["Sr", "4e", 0, 0, 0.1445], ["Cu", "4d", 0, 0.5, 0.25], ["Sc", "4e", 0, 0, 0.4237], ["O", "2b", 0, 0, 0.5], ["O", "8g", 0, 0.5, 0.0864], ["S", "4e", 0, 0, 0.3009]], "relaxed_in": "r²SCAN", "starting_structure": "a measured one from the Crystallography Open Database"}, "values": {"band_gap_by_HISS_in_eV": 3.72, "excess_of_the_least_direct_gap_over_the_band_gap_by_HISS_in_eV": 0}, "notes_on_the_results": {"notes": ["Band gap (HISS): 3.72 eV, direct, at Γ. r²SCAN's own gap is 2.26 eV, and direct."]}, "run_times": {"this_calculation": ["HISS single point with band energies (14 atoms, 49 k-points, bands at 1 k-point): 47 s on 16 vCPUs (AMD EPYC)."]}}